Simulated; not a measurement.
{"formula": "Ba4Ga4SnSe12", "space_group": "P-42_1c", "property": "relaxed structure and ground state", "method": {"name": "PBE0", "program": "dft", "in_general": "The crystal is relaxed with density functional theory in a plane-wave PAW code, using PBE0, a hybrid functional with a quarter of exact exchange, with spin. DFT starts from a learned potential's guess (PET-MAD or PET-OMat) where that lies near the starting structure, and from the starting structure too where the guess goes far. A few collinear magnetic orders are tried wherever a moment survives, and the relaxation keeps the starting symmetry unless such an order lowers it. All this is at 0 K, for perfectly ordered crystals, without zero-point energy, spin–orbit coupling, a Hubbard U or long-range dispersion forces. Here r²SCAN relaxes each crystal first and searches its magnetic orders. PBE0 then relaxes it again on a coarser k-mesh, and its energy is corrected to the usual mesh by the change that r²SCAN shows between the two. In HSE06, where we tested it, that leaves an error of about 2 meV per atom in an insulator, and up to 20 in a metal. Where both functionals give a crystal no moments and a gap of over 0.15 eV, and r²SCAN shows that the coarser mesh displaces its structure, that is corrected in the same way.", "caveats": ["PBE0 is meant for wide gaps. In our tests, those that it put under 5 eV were 0.5 eV too wide on average, though ZnO's and AgCl's were a little too narrow."]}, "values": {"volume_Å3_per_atom": 29.6, "density_g_per_cm3": 5.06, "formation_energy_eV_per_atom": -1.367, "band_gap_eV": 3.09, "least_direct_gap_eV": 3.09, "magnetic_order": "none"}, "structure": {"cell": {"a": 13.8, "c": 6.528}, "sites": [["Ba", "8e", 0.0197, 0.3071, 0.4558], ["Ga", "8e", 0.1428, 0.7555, 0.9548], ["Sn", "2a", 0, 0, 0], ["Se", "8e", 0.0147, 0.6418, 0.9578], ["Se", "8e", 0.094, 0.8948, 0.7512], ["Se", "8e", 0.1948, 0.7917, 0.2998]], "relaxed_in": "PBE0", "starting_structure": "a measured one from the Crystallography Open Database", "before_relaxation": {"space_group": "P-42_1c", "cell": {"a": 13.607, "c": 6.509}, "sites": [["Ba", "8e", 0.0213, 0.3015, 0.4539], ["Ga", "8e", 0.1412, 0.7594, 0.9468], ["Sn", "2a", 0, 0, 0], ["Se", "8e", 0.0125, 0.6402, 0.9571], ["Se", "8e", 0.0877, 0.899, 0.7508], ["Se", "8e", 0.1962, 0.793, 0.2931]]}}, "measured": ["Measured at 153 K: a = 13.607 Å and c = 6.509 Å (Yin et al., Dalton Transactions, 2014; COD 7033349). The relaxed volume is 3.2% larger. In the measured cell, the relaxed fractional coordinates put every atom within 0.11 Å of its measured place."], "notes_on_the_results": {"notes": ["Relaxed Ba₄Ga₄SnSe₁₂: space group P-42_1c, 42 atoms in the primitive cell, 29.60 Å³ per atom, 5.06 g/cm³", "Neighbours: Ba has 8 Se at 3.32 to 3.73 Å [1 more Se at 4.28 Å]. Ga has 4 Se at 2.36 to 2.44 Å [GaSe₄ tetrahedron, angles 102 to 115°]. Sn has 4 Se at 2.54 Å [SnSe₄ tetrahedron, angles 100 to 114°]. Se1 has 1 Ga at 2.36 Å and 4 Ba (2 at 3.32, 1 at 3.36 and 1 at 3.39 Å). Se2 has 1 Ga at 2.43 Å, 1 Sn at 2.54 Å (Ga–Se–Sn 104°) and 2 Ba at 3.44 and 3.73 Å. Se3 has 2 Ga at 2.42 and 2.44 Å (108° apart) and 2 Ba at 3.41 and 3.42 Å. The shortest Ba–Ga distance is 3.86 Å, Ga–Sn 3.92 Å and Ga–Ga 3.93 Å.", "Formation energy: −1.367 eV per atom, from bcc Ba (space group Im-3m), α-Ga (space group Cmce), grey Sn (space group Fd-3m) and trigonal Se (space group P3_121).", "Magnetism: no moments.", "r²SCAN had relaxed the crystal to 29.55 Å³ per atom.", "Band gap (PBE0): 3.09 eV, direct, at Γ. On this structure r²SCAN's gap is 1.95 eV, and direct. PBE0 is meant for wide gaps. In our tests, those that it put under 5 eV were 0.5 eV too wide on average, though ZnO's and AgCl's were a little too narrow."]}, "run_times": {"this_calculation": ["The learned potential PET-MAD, first guess at the structure, which DFT may not use (42 atoms): 18 s on 4 vCPUs (AMD EPYC).", "r²SCAN single point, 3 runs (42 atoms): from 23 s (8 k-points, spin-polarised) to 36 s (32 k-points) on 16 vCPUs, summing to 90 s.", "r²SCAN single point (42 atoms, 4 k-points): 27 s on 4 vCPUs (AMD EPYC).", "r²SCAN relaxation (42 atoms, 8 k-points, 5 steps): 2.3 min on 4 vCPUs (Intel Xeon Platinum 8259CL).", "PBE0 relaxation (42 atoms, 4 k-points, 6 steps): 2.1 min on 32 vCPUs (AMD EPYC).", "r²SCAN single point with band energies, 2 runs (42 atoms, 8 k-points): 18 s (bands at 5 k-points) and 81 s (bands at 46 k-points) on 16 vCPUs (AMD EPYC).", "PBE0 single point with band energies (42 atoms, 4 k-points, bands at 2 k-points): 82 s on 32 vCPUs (AMD EPYC).", "Together these used 2.9 vCPU-hours."]}}